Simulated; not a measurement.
{"material": "amorphous Hf₅₄Si₃₆Al₁₀ oxide", "nominal_atomic_percent": {"Al": 3.39, "Hf": 18.31, "O": 66.1, "Si": 12.2}, "how_its_cells_were_made": "The learned potential PET-MAD-S 1.6 cooled 6 melts of about 100 atoms (starting temperature 4100 to 4500 K) at 91 to 99 K/ps, with its pressure corrected to DFT's, to 45% of their starting temperature, and then to 300 K in a few ps. VASP, in r²SCAN+rVV10 without spin, then relaxed each glass's atoms and volume at 0 K. Springs kept the hot anions from pairing. So fast a quench leaves more disorder than a real glass has, and the composition may really crystallise or unmix.", "cells": 6, "density": {"method": "The volume that VASP's r²SCAN+rVV10 gave after the learned potential's quench.", "known_error": "It was 4% from the measured density (root mean square) in 45 oxide glasses and dense films.", "g_per_cm3": 6.23}, "thermal_conductivity": {"method": "Calculated by the harmonic theory of Allen and Feldman, in r²SCAN+rVV10 without spin, by our plane-wave PAW DFT code. That relaxed each cell's atoms again at its volume, to 0.003 eV/Å, and found its force constants by perturbation theory, at 500 eV and Γ. They were interpolated to 4×4×4 wavevectors, with the long-ranged forces of the Born charges. A mode's diffusivity sums its couplings to the others by the heat flux, and we gave that sum's delta function a Gaussian's standard deviation of 1.3 meV, which is four spacings of the lower half of the modes. The modes have Bose–Einstein statistics, and the structure is frozen at every temperature. Anharmonicity, the long free paths of sound waves, any electrons' heat and a film's interfaces are left out.", "known_error": "It usually reads low, and it failed its check on films. For about 55 bulk oxide glasses at room temperature, it gave a median 0.8 of the measured value, and 0.65 to 1.1 for eight in ten. About a quarter of those were measured as diffusivities, which we multiplied by our own heat capacities. For 19 oxide and nitride films the median was 0.8 too, but that range was 0.5 to 1.6, and it predicted the changes between one laboratory's films no better than assuming none. In–Zn and In–Ga–Zn oxides read 0.45 to 0.75, and no oxide of Hf or Zr could be checked. Other temperatures are nearly unchecked, and the cold values can be much lower still, as Si₃N₄'s was at 100 K.", "numerical_tests": "In tests on three to fourteen oxide cells each, other k-points, a higher cutoff or HSE06 moved the value at 300 K by under 2%. Twice the atoms moved Al₂O₃'s by 2%, and SiO₂'s by −1 ± 8%. VASP's force constants, with our own sum, agreed within 3% in two cells.", "at_300_k_w_per_m_k": 0.673, "its_standard_error_over_the_cells": 0.01, "by_cell_at_300_k_w_per_m_k": {"1": 0.68, "2": 0.691, "3": 0.703, "4": 0.64, "5": 0.649, "6": 0.674}, "thermal_diffusivity_at_300_k_mm2_per_s": 0.3, "by_temperature_w_per_m_k": {"100 K": 0.331, "150 K": 0.456, "200 K": 0.549, "250 K": 0.62, "300 K": 0.673, "400 K": 0.743, "500 K": 0.786, "600 K": 0.813}}, "minimum_thermal_conductivity": {"method": "Cahill and Pohl's formula, for comparison, with the speeds of sound from Voigt's averages of VASP's r²SCAN+rVV10 elastic constants. For those a learned potential proposed how the ions follow a strain.", "known_error": "For about 75 oxides and nitrides, the value at 300 K was a median 1.0 times the measured one, and 0.7 to 1.6 for eight in ten. Such cells' Young's moduli average about a fifth under the measured ones, so the speeds are probably a tenth low.", "longitudinal_and_transverse_speeds_km_per_s": [4.84, 2.68], "at_300_k_w_per_m_k": 0.94, "at_high_temperature_w_per_m_k": 1.0}, "thermodynamics": {"method": "Our harmonic sums over the same r²SCAN+rVV10 modes of our DFT code, at constant volume.", "known_error": "They weren't checked against measurements. They leave out anharmonicity, expansion, the glass transition and the configurational entropy.", "heat_capacity_j_per_g_k": {"100 K": 0.142, "150 K": 0.215, "200 K": 0.275, "250 K": 0.322, "300 K": 0.359, "400 K": 0.411, "500 K": 0.443, "600 K": 0.464}, "vibrational_entropy_at_300_k_j_per_k_and_mole_of_atoms": 17.5, "zero_point_energy_mev_per_atom": 82.7}, "vibrations": {"method": "Our sums over the same harmonic r²SCAN+rVV10 modes and Allen–Feldman diffusivities of our DFT code, with the cells pooled. A participation ratio is 1 where all atoms share a mode's energy equally.", "known_error": "They weren't checked against measurements. In four cells of various glasses, VASP's wavenumbers agreed within about 5 cm⁻¹ (root mean square). So small a cell describes the lowest band poorly, and overstates a localised mode's participation ratio.", "columns": ["per cent of the modes", "their mean diffusivity in mm²/s", "per cent of the conductivity at 300 K", "their mean participation ratio at Γ", "per cent of the infrared intensity at Γ, by the Born charges of every cell"], "by_wavenumber_per_cm": {"0 to 100": [8.2, 0.538, 21.1, 0.2, 0.5], "100 to 200": [15.9, 0.334, 24.6, 0.31, 3.4], "200 to 300": [14.2, 0.285, 17.5, 0.39, 7.8], "300 to 400": [12.6, 0.25, 12.2, 0.35, 11.1], "400 to 500": [12.1, 0.244, 9.9, 0.33, 14.7], "500 to 600": [10.3, 0.234, 6.8, 0.28, 12.5], "600 to 700": [6.7, 0.232, 3.6, 0.22, 9.0], "700 to 800": [5.2, 0.191, 1.8, 0.19, 7.9], "800 to 900": [4.5, 0.153, 1.0, 0.12, 9.4], "900 to 1000": [5.0, 0.153, 0.8, 0.11, 10.1], "1000 to 1100": [4.0, 0.176, 0.6, 0.09, 9.7], "1100 to 1200": [1.3, 0.19, 0.2, 0.05, 3.8], "1200 to 1300": [0.1, 0.01, 0.0, 0.02, 0.1]}}, "dielectric_response": {"method": "Perturbation theory in r²SCAN+rVV10 by our DFT code, on a shifted 2×2×2 mesh, with the ions' part from the harmonic modes at Γ. One soft mode can dominate that part in a cell, so these are medians over every cell.", "known_error": "These weren't themselves checked against measurements. In 356 oxide cells both constants were a median 2% above those of a method in VASP, whose static constant erred by about 25% against measured oxides. That one was 1.6 to 1.8 times too high for five of nine films with much La or Zr, and only 0.4 to 0.6 of the four highest measured constants, those of Nb₂O₅, SrTa₂O₆, LaLuO₃ and a bismuth borate.", "electronic_dielectric_constant": 3.4, "static_dielectric_constant": 11.2, "mean_born_charges_e": {"Al": 2.95, "Hf": 4.71, "O": -2.09, "Si": 3.44}}, "run_times": ["r²SCAN+rVV10 relaxation, perturbation theory with a field and Allen–Feldman sums in our DFT code, 6 runs (98 to 101 atoms): 576 to 760 s each on 16 vCPUs (AMD EPYC)."]}